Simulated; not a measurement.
{"title": "H* + H* → H₂(g), at the two atoms of one dimer (Ge–H and Ge–H) on H-covered Ge₀.₈₇₅Sn₀.₁₂₅(001)-2×1, strained to the lattice of Ge (−1.9%)", "sort": "recombinative desorption", "process": "epitaxy on Ge₀.₈₇₅Sn₀.₁₂₅ from the vapour, or its doping, pretreatment or contamination", "equation": "H* + H* → H₂(g)", "surface": "H-covered Ge₀.₈₇₅Sn₀.₁₂₅(001)-2×1, strained to the lattice of Ge (−1.9%): rows of dimers, eight to a cell. Each dangling bond bears H. The site is the two atoms of one dimer (Ge and Ge), which each bear H. In the equation, * marks a group on the surface.", "series": [{"series": "recombinative desorption, as the crystal changes (reaction: H* + H* → H₂(g); face: (001)-2×1; cover of the other sites: H; strain: that of growth on Ge; at the two atoms of one dimer (Ge–H and Ge–H))", "what_changes": "the crystal", "here": "Ge₀.₈₇₅Sn₀.₁₂₅"}, {"series": "recombinative desorption, as the cover of the other sites changes (reaction: H* + H* → H₂(g); crystal: Ge₀.₈₇₅Sn₀.₁₂₅; face: (001)-2×1; strain: that of growth on Ge; at the two atoms of one dimer (Ge–H and Ge–H))", "what_changes": "the cover of the other sites", "here": "H"}, {"series": "recombinative desorption, as the reaction changes (crystal: Ge₀.₈₇₅Sn₀.₁₂₅; face: (001)-2×1; cover of the other sites: H; site: the two atoms of one dimer; strain: that of growth on Ge)", "what_changes": "the reaction", "here": "H* + H* → H₂(g), at the two atoms of one dimer (Ge–H and Ge–H)"}, {"series": "recombinative desorption, as the site changes (reaction: H* + H* → H₂(g); crystal: Ge₀.₈₇₅Sn₀.₁₂₅; face: (001)-2×1; cover of the other sites: H; strain: that of growth on Ge)", "what_changes": "the site", "here": "at the two atoms of one dimer (Ge–H and Ge–H)"}], "method": {"slab": "The slab has 7 atomic layers, and was built, before its strain, at the weighted mean of the r²SCAN+rVV10 lattice constants of Ge and Sn. Its atoms are in one fixed random arrangement, apart from the site's, and other arrangements would give other values. Its lowest two layers are held, as is the underside's ending of H. The top's reconstruction and cover were chosen, and weren't tested against others. For this record DFT relaxed all but the 64 held atoms of the slab's 160 (Sn₁₃Ge₉₉H₄₈), in a periodic cell of 16.00 by 16.00 Å at 90° (2.56 nm²) that is 25 Å high.", "dft": "Plane-wave PAW DFT in our DFT code, with a cutoff of 510 eV (around which the plane waves fade out), the single k-point (0.25, 0.25), Gaussian smearing of 0.02 eV and a dipole correction. Each gas is one molecule in a box, at the same cutoff. Structures were converged on r²SCAN+rVV10's own forces, to 0.03 eV/Å unless a doubt says otherwise, by our optimiser, in which a learned potential only chooses the next point. Each energy is then a single point with a search for lower electronic states, magnetic ones included. The values in HSE06-D3(BJ), rev-vdW-DF2 and RPBE are such single points on r²SCAN+rVV10's structures, and not those methods' own minima or saddles. RPBE has no dispersion term, so can put a state that dispersion binds, as it does a large adsorbed molecule, far too high.", "search": "Paths were searched with the potential PET-MAD (PET-MAD-S 1.6, learned from r²SCAN without spin), with D3(BJ) added. From 3 choices of reacting atoms it relaxed 189 poses with the bonds half made, tried to climb from 3 of them to saddles, and drove the bonds from 20 other starts, and found 23 paths, repeats included. One of the lowest paths was then tried in DFT. Each saddle has a negative curvature in DFT, and was followed down on both sides. A lower path, or another reaction altogether, may exist.", "zero_point_terms": "They are harmonic, from the vibrations of 8 atoms at and around the reacting bonds, with all the others held. Each is for r²SCAN+rVV10's own states, and needn't suit a method whose value is between others."}, "known_errors": ["This sort of step missed our check against measurements. Against 6 measured barriers to the desorption of H₂ from Si, Ge and diamond, and of HCl and HBr from Ge, with zero-point terms added and the lowest of our mechanisms for each, r²SCAN+rVV10 was off by 0.33 eV on average (15% of their mean size), and too high in 4. On the same structures the error was 0.34 eV (15%) in HSE06-D3(BJ), 0.43 eV (19%) in rev-vdW-DF2, 0.49 eV (21%) in RPBE. Of 8 differences over 0.3 eV between those cases, r²SCAN+rVV10 had the right sign in 8, and was off by 0.63 eV (39%) on average. Most of the references rest on desorption peaks with an assumed prefactor, and are uncertain by about 15%. The largest misses, on diamond, are each for one mechanism. ", "In 94 random steps of this kind, a second search with two to four times the tries found a path more than 0.1 eV lower, or one with no barrier, in 6, where barriers averaged 1.0 eV. Six slower ones hadn't ended, and neither search can find a mechanism that wasn't among its routes.", "On our structures, mostly of non-metals, VASP's single points repeated 133 of r²SCAN+rVV10's barriers to 0.008 eV on average (1% of their mean size), and 159 reaction energies to 0.012 eV (1%). A finer k-mesh moved such values by under 0.01 eV on average (under 1%), and by 0.17 eV at most.", "Energies are electronic ones, extrapolated to no smearing, with no zero-point, thermal or entropy terms and no spin–orbit coupling. They hold for this slab and coverage, and the slab's size wasn't varied for this case."], "reacting_bonds": {"site_and_mechanism": "the two groups join and leave", "bonds_to_form": ["H159–H160"], "bonds_to_break": ["Ge11–H159", "Ge12–H160"]}, "outcome": "One saddle was found on the path.", "values": [{"quantity": "barrier", "definition": "The energy of the saddle less that of the surface before the step.", "eV": {"r²SCAN+rVV10": 2.07, "HSE06-D3(BJ)": 2.11, "rev-vdW-DF2": 1.79, "RPBE": 1.85}, "agreement": "The slab's 3 methods with dispersion span 0.32 eV, or 15% of r²SCAN+rVV10's value.", "zero_point_term_to_add_eV": {"r²SCAN+rVV10": -0.12}}, {"quantity": "reverse barrier", "definition": "The energy of the saddle less that of the path's end.", "eV": {"r²SCAN+rVV10": 0.84, "HSE06-D3(BJ)": 0.91, "rev-vdW-DF2": 1.02, "RPBE": 1.13}, "agreement": "The slab's 3 methods with dispersion span 0.18 eV, or 21% of r²SCAN+rVV10's value.", "zero_point_term_to_add_eV": {"r²SCAN+rVV10": -0.03}}, {"quantity": "reaction energy", "definition": "The energy of the products apart less that of the surface before the step. It's negative where the step releases energy. The surface after is the lowest of 3 relaxed forms.", "eV": {"r²SCAN+rVV10": 1.28, "HSE06-D3(BJ)": 1.29, "rev-vdW-DF2": 0.83, "RPBE": 0.7}, "agreement": "The slab's 3 methods with dispersion agree on the sign, and span 0.46 eV, or 36% of r²SCAN+rVV10's value. RPBE, without dispersion, has the same sign as r²SCAN+rVV10.", "zero_point_term_to_add_eV": {"r²SCAN+rVV10": -0.13}}, {"quantity": "reaction energy before anything leaves", "definition": "The energy of the path's end less that of the surface before the step.", "eV": {"r²SCAN+rVV10": 1.22, "HSE06-D3(BJ)": 1.2, "rev-vdW-DF2": 0.77, "RPBE": 0.71}, "agreement": "The slab's 3 methods with dispersion agree on the sign, and span 0.45 eV, or 37% of r²SCAN+rVV10's value. RPBE, without dispersion, has the same sign as r²SCAN+rVV10.", "zero_point_term_to_add_eV": {"r²SCAN+rVV10": -0.09}}, {"quantity": "desorption energy of what leaves", "definition": "The energy of the products apart less that of the path's end. It includes the surface's relaxation afterwards, and no barrier to it was searched for.", "eV": {"r²SCAN+rVV10": 0.05, "HSE06-D3(BJ)": 0.08, "rev-vdW-DF2": 0.06, "RPBE": -0.01}, "agreement": "The slab's 3 methods with dispersion agree on the sign, and span 0.03 eV.", "zero_point_term_to_add_eV": {"r²SCAN+rVV10": -0.04}}], "rate_constants": {"about": "log₁₀ of rates in s⁻¹ over one saddle at one site, by harmonic transition-state theory. Each takes its method's energies, and r²SCAN+rVV10's quantum vibrations of the atoms that the zero-point terms cover, with those under 50 cm⁻¹ raised to that. The spread is that of the methods with dispersion. It isn't the whole error, since tunnelling, other paths, anharmonic motion and the other atoms' entropy are left out. None is given where a barrier is too low for the theory, or from a molecule that the method binds by under 3kT. They haven't been checked against measurements, and aren't rates of growth or etching.", "tables": [{"of": "From the surface before the step over the saddle.", "rates": [{"celsius": 300, "log10_per_second": {"r²SCAN+rVV10": -3.7, "HSE06-D3(BJ)": -4.1, "rev-vdW-DF2": -1.3, "RPBE": -1.8}, "spread_in_decades": 2.8}, {"celsius": 400, "log10_per_second": {"r²SCAN+rVV10": -1.1, "HSE06-D3(BJ)": -1.4, "rev-vdW-DF2": 0.9, "RPBE": 0.5}, "spread_in_decades": 2.3}, {"celsius": 500, "log10_per_second": {"r²SCAN+rVV10": 0.8, "HSE06-D3(BJ)": 0.5, "rev-vdW-DF2": 2.6, "RPBE": 2.3}, "spread_in_decades": 2.1}]}]}, "states": {"about": "All of these are r²SCAN+rVV10's, unless a key names another method. An atom's number is its place in the cell, and a bonded neighbour is any atom within about 1.3 times the sum of the covalent radii, which at a saddle can be a mere contact. Energies count from the surface before the step, with any arriving gas far away. An imaginary wavenumber is from DFT's curvature along a direction that the optimiser's model gave, so its size is a lower limit. Stiff vibrations are the harmonic ones above 1300 cm⁻¹, of the atoms around the reacting bonds alone. Bader's charges are left out where their basins were doubtful, and on a slab with covalent bonds between like atoms, where their signs can mislead. Löwdin's are on another scale, and are too positive by the electrons that their orbitals miss, as their mean shows. A slab's gap and edges are those of the whole thin slab at its k-points, surface states and underside included, so they aren't the material's own. Those points omit Γ, so they can overstate even the slab's gap, and serve only to compare states. Where a molecule has no bound empty level, its LUMO is a state of its box. The dipole is the whole cell's, and is positive where its positive end is on top.", "in_order": [{"state": "the surface before the step", "is": "a minimum", "energy_eV": 0.0, "lengths_Å": {"H159–H160": 3.59, "Ge11–H159": 1.54, "Ge12–H160": 1.54}, "stiff_vibrations_per_cm": [2049, 2058], "bonded_neighbours_Å": {"Ge11": "H159 1.54, Ge27 2.41, Ge12 2.49, Sn23 2.60", "Ge12": "H160 1.54, Ge24 2.45, Ge28 2.46, Ge11 2.49", "H159": "Ge11 1.54", "H160": "Ge12 1.54"}, "loewdin_charges_e": {"Ge11": 0.04, "Ge12": 0.1, "H159": -0.01, "H160": -0.02, "mean of all atoms": 0.03}, "gap_eV": {"r²SCAN+rVV10": 1.61, "HSE06-D3(BJ)": 1.99}, "band_edges_from_the_vacuum_eV": {"r²SCAN+rVV10": {"highest_filled": -4.94, "lowest_empty": -3.33}, "HSE06-D3(BJ)": {"highest_filled": -5.1, "lowest_empty": -3.11}}, "dipole_e_Å": 0.29}, {"state": "the path's start", "is": "a minimum", "energy_eV": 0.0, "lengths_Å": {"H159–H160": 3.59, "Ge11–H159": 1.54, "Ge12–H160": 1.54}}, {"state": "the saddle", "is": "a saddle", "energy_eV": 2.07, "lengths_Å": {"H159–H160": 1.05, "Ge11–H159": 1.94, "Ge12–H160": 1.72}, "angles_deg": {"Ge11–H159–H160": 151, "Ge12–H160–H159": 81}, "imaginary_wavenumber_per_cm": 1172, "stiff_vibrations_per_cm": [1596], "bonded_neighbours_Å": {"Ge11": "H159 1.94, Ge27 2.45, Ge12 2.60, Sn23 2.65", "Ge12": "H160 1.72, H159 1.88, Ge24 2.45, Ge28 2.47, Ge11 2.60", "H159": "Ge12 1.88, Ge11 1.94", "H160": "Ge12 1.72"}, "loewdin_charges_e": {"Ge11": -0.19, "Ge12": 0.15, "H159": 0.13, "H160": 0.02, "mean of all atoms": 0.03}, "gap_eV": {"r²SCAN+rVV10": 1.57, "HSE06-D3(BJ)": 1.94}, "dipole_e_Å": 0.27}, {"state": "the path's end", "is": "a minimum", "energy_eV": 1.22, "lengths_Å": {"H159–H160": 0.74, "Ge11–H159": 4.12, "Ge12–H160": 3.17}, "stiff_vibrations_per_cm": [4382], "bonded_neighbours_Å": {"Ge11": "Ge27 2.50, Ge12 2.50, Sn23 2.68", "Ge12": "Ge24 2.43, Ge28 2.47, Ge11 2.50", "H159": "H160 0.74", "H160": "H159 0.74"}, "loewdin_charges_e": {"Ge11": -0.14, "Ge12": 0.22, "H159": 0.05, "H160": 0.04, "mean of all atoms": 0.03}, "gap_eV": {"r²SCAN+rVV10": 1.05, "HSE06-D3(BJ)": 1.42}, "dipole_e_Å": 0.26}, {"state": "the surface after the step", "is": "a minimum", "bonded_neighbours_Å": {"Ge11": "Ge27 2.49, Ge12 2.50, Sn23 2.68", "Ge12": "Ge24 2.43, Ge28 2.47, Ge11 2.50"}, "loewdin_charges_e": {"Ge11": -0.13, "Ge12": 0.21, "mean of all atoms": 0.03}, "gap_eV": {"r²SCAN+rVV10": 0.98, "HSE06-D3(BJ)": 1.35}, "band_edges_from_the_vacuum_eV": {"r²SCAN+rVV10": {"highest_filled": -4.95, "lowest_empty": -3.97}, "HSE06-D3(BJ)": {"highest_filled": -5.1, "lowest_empty": -3.75}}, "dipole_e_Å": 0.23}, {"state": "the leaving gas", "is": "a molecule of H₂", "lengths_Å": {"H159–H160": 0.74}, "stiff_vibrations_per_cm": [4431], "bonded_neighbours_Å": {"H159": "H160 0.74", "H160": "H159 0.74"}, "loewdin_charges_e": {"H159": 0.04, "H160": 0.04, "mean of all atoms": 0.04}, "homo_lumo_gap_eV": {"r²SCAN+rVV10": 10.91, "HSE06-D3(BJ)": 11.49}}]}, "structures": {"about": "Positions in Å of the reacting groups and the atoms that hold them, with the vacuum along +z. The slab is periodic in its plane, so two bonded atoms may be printed a cell apart. The minima and saddles are r²SCAN+rVV10's.", "the path's start": "Ge11 8.88 8.20 15.89; Ge12 11.36 8.09 15.79; Sn23 8.04 6.08 14.64; Ge24 11.85 5.99 14.63; Ge27 8.28 10.05 14.46; Ge28 11.97 10.07 14.45; H159 8.38 8.40 17.33; H160 11.96 8.18 17.20", "the saddle": "Ge11 8.69 8.24 16.20; Ge12 11.19 8.07 15.51; Sn23 8.05 6.18 14.67; Ge24 11.87 5.89 14.61; Ge27 8.29 9.98 14.51; Ge28 11.97 10.14 14.42; H159 10.37 8.29 17.18; H160 11.42 8.24 17.21", "the path's end": "Ge11 8.65 8.26 16.33; Ge12 10.97 8.04 15.44; Sn23 8.04 6.22 14.70; Ge24 11.89 5.93 14.66; Ge27 8.29 9.94 14.53; Ge28 11.96 10.07 14.43; H159 12.24 8.72 18.30; H160 12.87 8.63 17.91"}, "run_times": ["relaxations with the learned potential PET-MAD and D3(BJ) (160 atoms): 54 s on 8 vCPUs (AMD EPYC).", "search for the step's paths with the learned potential PET-MAD and D3(BJ) (160 atoms): 2,349 s on 16 vCPUs (AMD EPYC).", "r²SCAN+rVV10 relaxation in our DFT code, with the learned potential PET-MAD choosing the steps, 4 runs (158 to 160 atoms): 124 to 549 s each on 16 vCPUs (AMD EPYC, Intel Xeon).", "r²SCAN+rVV10 single point in our DFT code, with a search for lower electronic states, 8 runs (158 to 160 atoms): 255 to 1,075 s each on 16 vCPUs (AMD EPYC, Intel Xeon).", "r²SCAN+rVV10 search for saddles and their ends in our DFT code, with the learned potential PET-MAD choosing the steps (160 atoms): 3,065 s on 16 vCPUs (AMD EPYC).", "r²SCAN+rVV10 relaxation of a molecule in our DFT code, with the learned potential PET-MAD choosing the steps (2 atoms): 12 s on 8 vCPUs (Intel Xeon).", "r²SCAN+rVV10 single point of a molecule in our DFT code, with a search for lower electronic states (2 atoms): 22 s on 8 vCPUs (Intel Xeon).", "rev-vdW-DF2 single point of a molecule in our DFT code, with a search for lower electronic states (2 atoms): 12 s on 8 vCPUs (Intel Xeon).", "RPBE single point of a molecule in our DFT code, with a search for lower electronic states (2 atoms): 7 s on 8 vCPUs (Intel Xeon).", "HSE06-D3(BJ) single point of a molecule in our DFT code, with a search for lower electronic states (2 atoms): 12 s on 8 vCPUs (Intel Xeon).", "rev-vdW-DF2 single point in our DFT code, with a search for lower electronic states (160 atoms): 248 s on 16 vCPUs (AMD EPYC).", "RPBE single point in our DFT code, with a search for lower electronic states (160 atoms): 198 s on 16 vCPUs (Intel Xeon).", "a run of our DFT code that needed more memory, 2 runs (158 to 160 atoms): 887 to 1,076 s each on 16 vCPUs (Intel Xeon).", "HSE06-D3(BJ) single point in our DFT code, with a search for lower electronic states (160 atoms): 1,400 s on 32 vCPUs (Intel Xeon).", "rev-vdW-DF2 single points on 3 structures in our DFT code, with a search for lower electronic states (160 atoms): 1,514 s on 16 vCPUs (Intel Xeon).", "RPBE single points on 3 structures in our DFT code, with a search for lower electronic states (160 atoms): 1,033 s on 16 vCPUs (Intel Xeon).", "HSE06-D3(BJ) single points on 3 structures in our DFT code, with a search for lower electronic states (160 atoms): 3,839 s on 32 vCPUs (AMD EPYC).", "r²SCAN+rVV10 force constants by finite differences in our DFT code, 4 runs (158 to 160 atoms): 1,071 to 1,695 s each on 16 vCPUs (AMD EPYC, Intel Xeon).", "r²SCAN+rVV10 force constants by finite differences in our DFT code (2 atoms): 27 s on 8 vCPUs (Intel Xeon)."]}